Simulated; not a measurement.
{"formula": "AgNTe2", "space_group": "Cmmm", "property": "orbital make-up of the electronic states", "method": {"name": "r²SCAN+rVV10, with Löwdin's projections of the states", "program": "our DFT code", "known_error": "In our tests on 61 crystals, our DFT code and VASP agreed within 0.05 eV on a centre and 1 point on a share nine times in ten, but another choice of orbitals often changes a share by 10 to 60% of itself, and typically moves a centre by 0.1 eV, or by 0.3 for an early metal's d and 0.7 for a metal's p."}, "notes": ["Our DFT code projects the states on free atoms' orbitals, made orthogonal by Löwdin's method, and our own script averages over energy, so counts and shares are approximate.", "A shell's centre is the mean energy of the middle 80% of its filled states, over all its element's atoms, and its marks are the means around their 10% and 90% points. Its count includes its share of the bonds, so a formally empty shell has one too.", "What a shell has below the lowest energy that is counted, as in the 2s bands of N, O and F, is left out, so its count can be short.", "Energies are from the Fermi level, and states are counted down to −12 eV, or −17 for Te 5s. A shell may have gaps between its marks, so its centre is a mean and needn't be a level. Weight in a distant band can pull a mark far out, and the centre too.", "Densities of states are of both spins, and are converged to about 5%, except beside narrow peaks and in dips. Those at the Fermi level are averaged over about 0.1 eV, so beside a steep edge they take in its tail.", "The rest of the states lies in shells that aren't named, such as most elements' outer s, or in no orbital, as between the atoms. Most metals' empty p shells aren't projected on, so their neighbours' counts and shares take in part of that weight.", "These states are calculated without spin–orbit coupling, which would split Te 5p."], "values": {"filled_shells": {"Ag 4d": {"electrons_per_atom": 9.8, "centre_eV": -4.77, "lower_mark_eV": -5.4, "upper_mark_eV": -3.6}, "N 2p": {"electrons_per_atom": 3.0, "centre_eV": -6.87, "lower_mark_eV": -8.6, "upper_mark_eV": -5.7}, "Te 5s": {"electrons_per_atom": 1.9, "centre_eV": -11.25, "lower_mark_eV": -12.5, "upper_mark_eV": -6.9}, "Te 5p": {"electrons_per_atom": 4.2, "centre_eV": -2.66, "lower_mark_eV": -5.4, "upper_mark_eV": -0.5}}, "states_at_the_fermi_level_per_eV_per_atom": 0.32, "mean_states_per_eV_per_atom_in_ranges_from_the_fermi_level": {"−1.5 to 0 eV": 0.48, "−0.3 to 0 eV": 0.4, "0 to 0.3 eV": 0.32, "0 to 1.5 eV": 0.27}, "shares_at_the_fermi_level_percent": {"Te 5p": 85, "Ag 4d": 9, "Te 5s": 3, "the rest": 3}, "states_at_the_fermi_level_per_eV_per_atom_of_its_element": {"Ag 4d": 0.11, "N 2p": 0.004, "Te 5s": 0.019, "Te 5p": 0.54}}, "structure": {"cell": {"a": 6.016, "b": 7.863, "c": 10.282}, "sites": [["Ag", "4g", 0.2495, 0, 0], ["N", "4h", 0.409, 0, 0.5], ["Te", "8m", 0.25, 0.25, 0.1917]], "relaxed_in": "r²SCAN+rVV10", "starting_structure": "a calculated one from the Alexandria database"}, "ground_state": {"method": "r²SCAN+rVV10", "program": "our DFT code", "energy_above_hull_meV_per_atom": 105, "magnetic_order": "none"}, "notes_on_the_results": {"notes": ["Within 1.5 eV of the Fermi level the density of states, per eV and atom and averaged over about 0.1 eV, is highest (0.63) at the lower end of that range. Within 1.5 eV of the Fermi level it is lowest (0.14) at the upper end of that range.", "The remaining notes are on the crystal's structure and ground state.", "The crystal's relaxation began in space group P-1 with 8 atoms in the primitive cell, and ended within 0.03 Å of the higher symmetry of space group Cmmm."]}, "run_times": {"this_property": ["Our DFT code, r²SCAN+rVV10 single point with density of states (8 atoms, 256 k-points, 1,372-point k-mesh for the density of states): 53 s on 16 vCPUs (AMD EPYC)."]}}